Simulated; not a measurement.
{"formula": "BaAl2(P2O7)2", "space_group": "P-1", "property": "point defect", "of": {"defect": "Cr on Al's site"}, "method": {"name": "r²SCAN supercell at one k-point, searched from several starting structures in PBEsol, corrected for its size, and set against HSE06's band edges", "program": "VASP 6.6.1, with our DFT code for the band edges and the permittivity, and pydefect 0.10.1 for the correction", "known_error": "Twenty-nine levels of Ti to Cu, nearly all in tetrahedral semiconductors, were 0.2 eV from measured ones on average, but both in gaps of over 3.5 eV were 0.8 too high; formation energies were 0.5 eV off for Schottky and Frenkel pairs, nearly all in halides, and a like calculation of neutral oxygen vacancies was 0.8 eV off."}, "notes": ["Charges from +3 to −3 were calculated, in a supercell of 84 atoms whose images lie 9.6 Å apart. There, at one mean-value k-point, away from Γ, VASP relaxed 50 defect structures with PBEsol, and then, with r²SCAN, the best at each charge that the defect held. A relaxation stops, often at its first step in the second functional, once it is predicted to gain under 4 meV more in the first or 8 meV in the second, and that gain is counted. One that runs out of steps may have up to 50 meV left. The size correction (after Kumagai and Oba) uses a static permittivity of 5.5 to 7.7 by axis.", "Only the nearest neighbours are listed, so longer bonds may be left out.", "The remaining notes are on the crystal's structure and ground state.", "The gap in r²SCAN is typically 20 to 30% too narrow, by our tests."], "caution": "Some of these results are doubtful; see the notes after them.", "values": {"stable_charges": null, "transition_levels": null, "formation_energy_with_fermi_level_at_valence_band_top_eV": null, "formation_energy_with_fermi_level_in_mid_gap_eV": null}, "structure": {"cell": {"a": 6.041, "b": 6.088, "c": 7.778, "alpha": 96.59, "beta": 102.3, "gamma": 104.67}, "sites": [["Ba", "1a", 0, 0, 0], ["Al", "2i", 0.3775, 0.6907, 0.2293], ["P", "2i", 0.1808, 0.4648, 0.8073], ["P", "2i", 0.4881, 0.2444, 0.3372], ["O", "2i", 0.0747, 0.6762, 0.2627], ["O", "2i", 0.2259, 0.6382, 0.9772], ["O", "2i", 0.2464, 0.6144, 0.6593], ["O", "2i", 0.3238, 0.3692, 0.2371], ["O", "2i", 0.3328, 0.3001, 0.8288], ["O", "2i", 0.4293, 0.0077, 0.2225], ["O", "2i", 0.4789, 0.2409, 0.5271]], "relaxed_in": "r²SCAN", "starting_structure": "a guess, made by putting other elements into another crystal's structure, and relaxing or resizing it with learned potentials"}, "ground_state": {"method": "r²SCAN", "program": "our DFT code", "energy_above_hull_meV_per_atom": 0, "magnetic_order": "none"}, "notes_on_the_results": {"notes": ["The band edges are HSE06's, by our DFT code, 7.5 eV apart. Aligned by the mean electrostatic potential, HSE06's valence-band top lies 0.88 eV below r²SCAN's, and its conduction-band bottom 0.27 eV above r²SCAN's, whose gap is 6.32 eV with the supercell's settings. Unless it is said below, a deep level stays put while those edges move, so its depth changes by that edge's shift.", "The defect's levels aren't settled, since at a charge of −1 a run didn't finish or didn't settle.", "The study goes on without counting those runs of the defect, so none of the numbers below is settled. As the Fermi level rises through the gap, the defect's charge goes from +2 to +1, then 0, then −1. (+2/+1) lies 0.24 eV above the valence-band top and 7.23 eV below the conduction-band bottom. (+1/0) lies 1.49 eV above the valence-band top and 5.98 eV below the conduction-band bottom. (0/−1) lies 5.98 eV above the valence-band top and 1.50 eV below the conduction-band bottom.", "At a charge of +2, with one unpaired electron and 71% of the atoms' spin on one Cr, it has 6 O at 1.82 to 1.89 Å, where Al had 6 O at 1.86 to 1.93 Å. At a charge of +1, with two unpaired electrons and 91% of the atoms' spin on one Cr, it has 6 O at 1.85 to 1.95 Å, where Al had 6 O at 1.86 to 1.93 Å. At a charge of 0, with three unpaired electrons and 98% of the atoms' spin on one Cr, it has 6 O at 1.93 to 1.99 Å, where Al had 6 O at 1.86 to 1.93 Å. At a charge of −1, with four unpaired electrons and 97% of the atoms' spin on one Cr, it has 6 O at 2.00 to 2.30 Å, where Al had 6 O at 1.86 to 1.93 Å.", "Formation energy, not settled: 0.11 eV with the Fermi level in mid-gap (−1.63 eV at the valence-band top and −1.39 eV at the conduction-band bottom), under the conditions of growth that favour the defect most, with chemical potentials, counted from the elements at 0 K, of −1.01 eV for Cr and −3.49 eV for Al, in equilibrium with solid BaCr₂(P₂O₇)₂ from the Materials Project. Where the energy is below zero, the defect would form until it had moved the Fermi level.", "At a charge of −1 the defect can capture a hole from the valence-band top, which frees 5.98 eV. Its luminescence isn't settled, since its levels aren't, so these numbers are only for information. The atoms then move, by 3.4 amu^½ Å in mass-weighted distance, and give 1.58 eV to phonons, so the emission peaks at 4.39 eV. Of that relaxation, 0.45 eV is the correction for the cell's size, mostly for the ions' polarisation beyond it. The motion and its forces are only those within the cell. By the forces that set off that motion, the phonons' mean energy is 80 meV, and so the Huang–Rhys factor is 20. That makes the band 0.84 eV wide at half its height in the cold, and 0.88 eV at 300 K. The two states' parabolas cross 3.0 eV up, which is the classical barrier to capture without light. Any error in HSE06's gap passes into these energies.", "At a charge of +1, −1, −2 and −3 at least one starting structure didn't settle, or rearranged the whole cell, and is left out. Where Cr has a partly filled d or f shell, its levels are less sure, since r²SCAN misplaces such a shell. At a charge of +3 a state with two unpaired electrons lay lowest in PBEsol, but had some of its charge in a band. So the one that was kept, with no unpaired electrons, may be an excited state, and that charge more stable than it seems. That near the valence-band top, and at so high a charge, (+2/+1) may not lie in the gap at all, given the error of the correction for the cell's size."]}, "run_times": {"this_property": ["Our DFT code, r²SCAN single point (21 atoms, 45 k-points): 14 s on 4 vCPUs (AMD EPYC).", "Our DFT code, HSE06 single point with band energies (21 atoms, 18 k-points, bands at 2 k-points): 75 s on 16 vCPUs (AMD EPYC).", "Our DFT code, r²SCAN single point with band energies (21 atoms, 80 k-points, bands at 4 k-points): 8 s on 16 vCPUs (AMD EPYC).", "Our DFT code, r²SCAN DFPT Γ-point phonons, permittivity and Born charges with their ground state (21 atoms, 45 k-points, further k-points of its own for the field's response): 46 s on 16 vCPUs (AMD EPYC).", "pydefect, finite-size charge corrections, 39 runs: 2 to 4 s each on 4 vCPUs, summing to 98 s.", "Its runs, timed or not, include those on the perfect crystal, and any on an element, but not those behind its hull of competing phases."]}}